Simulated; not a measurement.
{"formula": "Ca8AuGa2", "space_group": "C2/m", "property": "plasma frequency and Fermi velocity", "method": {"name": "r²SCAN", "program": "The DFT code and BoltzTraP2 26.3.1", "known_error": "In our tests on 28 metals, its plasma frequencies missed the measured ones by 13% in the median and were mostly too high, most of all in the magnets Fe and FeSn, at 1.7 and 2.6 times the measured."}, "notes": ["BoltzTraP2 interpolated the bands from 468 irreducible k-points. The sums over the Fermi surface are at 300 K, without spin–orbit coupling. The plasma frequency is Drude's, unscreened. All electrons are taken to have one mean free path λ, which isn't calculated. Correlations that make electrons heavier are left out."], "structure": {"cell": {"a": 18.742, "b": 5.203, "c": 7.247, "beta": 107.98}, "sites": [["Ca", "4i", 0.0962, 0, 0.4412], ["Ca", "4i", 0.1648, 0, 0.9605], ["Ca", "4i", 0.2929, 0, 0.6888], ["Ca", "4i", 0.4687, 0, 0.2044], ["Au", "2a", 0, 0, 0], ["Ga", "4i", 0.317, 0, 0.2924]], "relaxed_in": "r²SCAN", "starting_structure": "a calculated one from the Alexandria database"}, "values": {"plasma_frequency_eV": 1.69, "rms_fermi_velocity_1e5_m_per_s": 2.4, "resistivity_times_mean_free_path_1e-16_ohm_m2": 46.6, "lowest_plasma_frequency_eV": 1.36, "highest_plasma_frequency_eV": 1.97, "resistivity_times_mean_free_path_along_best_axis_1e-16_ohm_m2": 37.5, "resistivity_times_mean_free_path_along_worst_axis_1e-16_ohm_m2": 65.0}, "ground_state": {"method": "r²SCAN", "program": "dft", "energy_above_hull_meV_per_atom": 26, "magnetic_order": "none"}, "notes_on_the_results": {"notes": ["The plasma frequency is 1.97 eV along b, 1.69 at 12° from [10−1] and 1.36 at 30° from the normal to the ab plane, with a root mean square of 1.69. On their own k-mesh, these sums have 0.58 states per eV and atom at the Fermi level.", "The resistivity times λ is 37.5 × 10⁻¹⁶ Ω m² along b, 44.8 at 9° from [10−1] and 65.0 at 28° from the normal to the ab plane, with a harmonic mean of 46.6."]}, "run_times": {"this_property": ["r²SCAN single point with band energies, 5 runs (11 atoms, 144 k-points): from 13 s (bands at 70 k-points) to 24 s (bands at 320 k-points) on 16 vCPUs (AMD EPYC), summing to 1.7 min.", "BoltzTraP2, band interpolation and Boltzmann transport, 3 runs (11 atoms, 7 bands): from 2 s (70 irreducible k-points) to 3 s (468 irreducible k-points) on 4 vCPUs (AMD EPYC), summing to 7 s.", "Together these used 28 vCPU-minutes."]}}